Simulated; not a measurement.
{"formula": "Cs2Cd2S3", "space_group": "C2/m", "property": "electric field gradients and quadrupole couplings", "method": {"name": "r²SCAN+rVV10", "program": "dft", "known_error": "In our tests on 74 crystals, 83 quadrupole couplings of various elements lay typically 10% from the measured ones, and within 25% four times in five, though small ones can be far off."}, "notes": ["The gradients are for atoms at rest. Vzz is the tensor's principal value of largest size. A coupling is the size of eQVzz/h, for the isotope's tabulated quadrupole moment Q (Stone, IAEA, INDC(NDS)-0833, 2021). A site's number counts its element's sites in the structure's order.", "The remaining notes are on the crystal's structure and ground state.", "The gap in r²SCAN+rVV10 is typically 20 to 30% too narrow, by our tests."], "caution": "Some of these results are doubtful; see the notes after them.", "structure": {"cell": {"a": 14.136, "b": 4.253, "c": 8.664, "beta": 124.07}, "sites": [["Cs", "4i", 0.4352, 0, 0.6522], ["Cd", "4i", 0.1962, 0, 0.0775], ["S", "2a", 0, 0, 0], ["S", "4i", 0.1857, 0, 0.7599]], "relaxed_in": "r²SCAN+rVV10", "starting_structure": "a calculated one from the Alexandria database"}, "values": {"sites": {"Cs": {"Vzz_1e21_V_per_m2": 9.6, "asymmetry": 0.83, "isotope": "133Cs", "quadrupole_coupling_size_MHz": 0.796, "highest_NQR_line_MHz": 0.158}, "Cd": {"Vzz_1e21_V_per_m2": 5.56, "asymmetry": 0.48}, "S1": {"Vzz_1e21_V_per_m2": 13.9, "asymmetry": 0.18, "Vzz_axis": "towards a neighbouring Cd", "isotope": "33S", "quadrupole_coupling_size_MHz": 23.4, "highest_NQR_line_MHz": 11.8}, "S2": {"Vzz_1e21_V_per_m2": 4.17, "asymmetry": 0.86, "Vzz_axis": "along b", "isotope": "33S", "quadrupole_coupling_size_MHz": 7.0, "highest_NQR_line_MHz": 3.91}}}, "ground_state": {"method": "r²SCAN+rVV10", "program": "dft", "energy_above_hull_meV_per_atom": 29, "magnetic_order": "none"}, "notes_on_the_results": {"notes": ["By Löwdin's projections, S1's p orbital along the axis of Vzz holds 1.57 electrons, and the two across it 1.73 each on average; S2's p orbital along the axis of Vzz holds 1.64 electrons, and the two across it 1.71 each on average. These counts move charge from anions to cations, so they compare only between sites with like neighbours, and to about 0.03 electron. In our tests an imbalance of under 0.2 electron followed the gradient poorly.", "Where the asymmetry is near 1, Vzz's sign and axis say little."]}, "run_times": {"this_property": ["r²SCAN+rVV10 single point with electric field gradients (7 atoms, 200 k-points): 26 s on 4 vCPUs (Intel Xeon).", "r²SCAN+rVV10 single point (7 atoms, 200 k-points): 39 s on 4 vCPUs (Intel Xeon).", "Together these used 4.3 vCPU-minutes."]}}